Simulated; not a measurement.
{"formula": "Sc2Hf2N3", "space_group": "C2/m", "property": "optical response and colour of a metal", "method": {"name": "r²SCAN", "program": "dft", "known_error": "In our tests on 21 metals, its reflectance near 633 nm missed the measured one by 4 percentage points in the median, but by 19 to 28 in copper, TiN and AuAl₂, and in an earlier test by 38 in VN."}, "notes": ["The spectrum is that of independent particles, without local fields or spin–orbit coupling. The free electrons' damping isn't calculated, but taken as 0.1 eV. The transitions between bands are smeared by 0.1 eV, and their lifetimes, which would smooth peaks and dips, are left out.", "A reflectance is a flat surface's at normal incidence, and the colour is that of its mirror reflection in daylight. They and ε are means over polarisations. The film is free-standing and has that mean ε, and the sunlight is AM1.5G. The sphere is far smaller than the wavelength, and a value for a range is a mean over photon energy.", "The lowest plasmon is taken as the first energy at which ε₁ rises through zero with an ε₂ under 2, or under 5 if that zero is sharp. The strongest peak of energy loss can lie far higher. Over 8 eV ε₁ often grazes zero, so the plasmon can be many eV wide, and another zero could have counted. Its energy hasn't been tested against measurement."], "structure": {"cell": {"a": 10.665, "b": 3.219, "c": 5.502, "beta": 101.82}, "sites": [["Sc", "4i", 0.3743, 0, 0.1246], ["Hf", "4i", 0.1327, 0, 0.3621], ["N", "2a", 0, 0, 0], ["N", "4i", 0.2503, 0, 0.7507]], "relaxed_in": "r²SCAN", "starting_structure": "a calculated one from the Alexandria database"}, "values": {"unscreened_plasma_energy_of_free_electrons_eV": 3.05, "least_unscreened_plasma_energy_over_polarisations_eV": 2.91, "polarisation_of_plasmon_and_onset": "none, as they are those of the mean ε", "lowest_plasmon_eV": 14.24, "interband_onset_eV": null, "reflectance_percent": {"450 nm": 47, "550 nm": 48, "633 nm": 49, "650 nm": 49}, "permittivity_at_633_nm": {"ε1": 1.5, "ε2": 17}, "interband_ε2": {"0.5 eV": 44, "0.75 eV": 31, "1 eV": 21, "1.25 eV": 16, "1.5 eV": 15, "2 eV": 16, "3 eV": 8.1, "5 eV": 4.7}, "colour_CIELAB": {"L*": 75, "a*": 0, "b*": 1, "C*": 1}, "sunlight_absorbed_by_an_opaque_piece_percent": 50, "daylight_through_a_10_nm_film_percent": 30, "width_of_hyperbolic_range_eV": 0.0, "absorption_of_a_small_sphere_in_water_um2_per_um3": {"400 to 700 nm": 21, "700 to 1350 nm": 7.3}, "mean_interband_ε2_from_800_to_2500_nm": 24}, "ground_state": {"method": "r²SCAN", "program": "dft", "energy_above_hull_meV_per_atom": 90, "magnetic_order": "none"}, "notes_on_the_results": {"notes": ["The free electrons' plasma energy is 3.05 eV (3.2 along b, 3.0 at 5° from c and 2.9 nearly perpendicular to the bc plane). The mean ε₁ first rises through zero at 1.20 eV, but with an ε₂ of 17 that is too damped to count as a plasmon. The lowest zero that is sharp, or has little loss, is the plasmon at 14.24 eV.", "The mean ε₂ of the transitions between bands is already over 1 at 0.3 eV, the lowest energy that is looked at, so no onset is given. A clear window, in which it stays under 1 just above the plasmon, is looked for only where the plasmon lies under 5 eV.", "At 633 nm, depending on the polarisation, the reflectance runs from 45 to 53%, a contrast of 8 points.", "Between 0.5 and 5 eV, a small sphere of it in water absorbs with its most prominent peak at 3.29 eV, where its cross-section for each volume is 50 μm² per μm³ and ε is −1.5 + 5.1i for the polarisation that absorbs most. The sphere's plasmon needs ε₁ near −3.5 and a small ε₂.", "From 0.52 eV to 1.57 eV, ε₁ is negative for one polarisation and positive for another, and that is the widest of several such stretches. But to count as hyperbolic it has to be larger in size than ε₂ in both, and no such range is 0.05 eV wide. Within that stretch it comes nearest at 1.16 eV, where ε is −5.5 + 17i along b and 5.0 + 16i at 11° from a.", "The remaining notes are on the crystal's structure and ground state.", "Another structure of this formula, one from Alexandria in space group C2/m too but with its atoms arranged differently, lies 20 meV per atom below the crystal."]}, "run_times": {"this_property": ["r²SCAN single point with independent-particle optics (7 atoms, 640 k-points, 50 empty bands): 29 min on 4 vCPUs (AMD EPYC)."]}}